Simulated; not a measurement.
{"material": "amorphous Ta₀.₉Nb₀.₁O₂.₅ on Si", "family": "amorphous insulators on silicon, germanium and other cubic channels", "design": {"channel": "Si", "host": "Ta", "guest": "Nb", "share": 0.1, "nitrogen": 0}, "what": "one periodic stack of amorphous Ta₀.₉Nb₀.₁O₂.₅ and Si(001), with two interfaces", "formula": "Nb3Ta27O91Si88", "method": "A stack is periodic, with two abrupt interfaces on Si(001), and has no native oxide, interlayer, hydrogen or fixed charge. The insulator has just enough extra anions to take the electrons of the faces' cut bonds. The insulator was melted and quenched between the faces by the learned potential PET-MAD, with every mass set to 25 u, under restraints that keep the channel whole, its back bonds free of anions, the anions apart and the film unpolarised. Then r²SCAN relaxed it for up to about eight steps at one k-point, with the channel's inner planes held, and lined up the two sides by the potentials at their atoms. The insulator's edges are medians over 6 cells of the glass alone, which PET-MAD quenched and r²SCAN relaxed. They are from PBE0 with 1/ε∞ of exact exchange, in one snapshot of PET-MAD's zero-point and 300 K vibrations. The channel's edges are HSE06's at r²SCAN's lattice, with the valence edge raised as spin–orbit coupling raises r²SCAN's. The code is our DFT code, but for the channel's lattice and spin–orbit shift and the glass's ε∞, which are VASP's.", "check_against_measurements": {"summary": "This method failed its check, against internal photoemission from one group on 12 channels and photoemission from seven groups on silicon. Between channels, a change in the insulator's conduction edge over the channel's valence edge was 0.68 eV off (root mean square), where 0.5 was allowed and predicting no change gives 0.70. A change of insulator was 0.69 eV off for electrons, against 0.64, and 0.87 for holes, against 0.92. Without silica, both were about twice as far off as predicting no change. Against internal photoemission, the conduction edges of insulators other than silica lay 0.5 eV too low on silicon, on average, and 0.5 eV too high on germanium. Barriers for holes were 0.7 eV too high on average, and Al₂O₃'s and HfO₂'s on silicon 0.9 to 2.3 eV too high. Nine of the alloy channels weren't compared, SiGe among them. The channel's gap, which the barrier for electrons subtracts, is unchecked, as are the density, the permittivity and the bonds.", "properties": {}}, "caveats": ["The potential feels no long-range field, and it sets where the ions near the interface end up, and so the interface's dipole. Melting eight pairs again in r²SCAN moved their mean barriers by up to 0.7 eV, and the standard errors leave that out.", "A stack has a gap if r²SCAN gives it over 0.3 eV at its one k-point. The others are averaged in, and the mean is unsound if they are the majority.", "By our own rule, a cell is partly crystallised if its cations' strongest Bragg peak is over half a perfect crystal's. Glassy ones have 0.15 to 0.4 of it, and some lie between.", "The hybrid's gaps of these glasses can miss those of real films by about 2 eV either way. Silica's is 9.9 eV against a measured 8.9 (Afanas'ev and Stesmans, 2000)."], "against_photoemission": "This very pair wasn't compared. In the check's Ta₂O₅ on Si, the barrier for holes is 0.53 eV above one group's measured value. This design may miss by another amount.", "this_stack": {"electron_barrier_ev": 0.973, "hole_barrier_ev": 3.36, "r2scan_gap_at_one_k_point_ev": 1.255}, "mean_of_all_stacks": {"electron_barrier_ev": 0.449, "hole_barrier_ev": 3.884, "percent_with_a_gap": 70.0}, "partly_crystallised": false, "strongest_bragg_peak_of_the_cations": 0.319, "mean_atom_of_the_channel_faces": {"bonds_to_insulator_anions": 2.0, "bonds_to_insulator_cations": 0.0, "bonds_along_the_face": 0.0, "share_with_under_four_bonds": 0.0}, "largest_force_left_ev_angstrom": 0.088, "quench_ps": 13.8, "structure_from_learned_potential": {"lattice_angstrom": [[10.88, 0.0, 0.0], [0.0, 10.88, 0.0], [0.0, 0.0, 30.759]], "sites_fractional": [["Si", 0.0167, 0.0186, 0.4418], ["Si", 0.2224, 0.2272, 0.45], ["Si", 0.0072, 0.527, 0.4408], ["Si", 0.2325, 0.7147, 0.44], ["Si", 0.5136, 0.0253, 0.4447], ["Si", 0.7255, 0.2286, 0.4476], ["Si", 0.5177, 0.5297, 0.4336], ["Si", 0.7235, 0.733, 0.4367], ["Si", 0.1187, 0.372, 0.4028], ["Si", 0.3707, 0.1334, 0.402], ["Si", 0.1269, 0.8724, 0.4008], ["Si", 0.3717, 0.6259, 0.3909], ["Si", 0.626, 0.3707, 0.3998], ["Si", 0.8711, 0.1281, 0.4003], ["Si", 0.6168, 0.8824, 0.398], ["Si", 0.871, 0.629, 0.395], ["Si", 0.9974, 0.2511, 0.3553], ["Si", 0.2523, 0.0004, 0.3562], ["Si", 0.0016, 0.7534, 0.3537], ["Si", 0.2437, 0.4908, 0.3537], ["Si", 0.4975, 0.2507, 0.3551], ["Si", 0.7506, 0.0011, 0.3546], ["Si", 0.4994, 0.7558, 0.3518], ["Si", 0.749, 0.4958, 0.3538], ["Si", 0.125, 0.125, 0.3095], ["Si", 0.375, 0.375, 0.3095], ["Si", 0.125, 0.625, 0.3095], ["Si", 0.375, 0.875, 0.3095], ["Si", 0.625, 0.125, 0.3095], ["Si", 0.875, 0.375, 0.3095], ["Si", 0.625, 0.625, 0.3095], ["Si", 0.875, 0.875, 0.3095], ["Si", 0.0, 0.0, 0.2653], ["Si", 0.25, 0.25, 0.2653], ["Si", 0.0, 0.5, 0.2653], ["Si", 0.25, 0.75, 0.2653], ["Si", 0.5, 0.0, 0.2653], ["Si", 0.75, 0.25, 0.2653], ["Si", 0.5, 0.5, 0.2653], ["Si", 0.75, 0.75, 0.2653], ["Si", 0.125, 0.375, 0.2211], ["Si", 0.375, 0.125, 0.2211], ["Si", 0.125, 0.875, 0.2211], ["Si", 0.375, 0.625, 0.2211], ["Si", 0.625, 0.375, 0.2211], ["Si", 0.875, 0.125, 0.2211], ["Si", 0.625, 0.875, 0.2211], ["Si", 0.875, 0.625, 0.2211], ["Si", 0.0, 0.25, 0.1769], ["Si", 0.25, 0.0, 0.1769], ["Si", 0.0, 0.75, 0.1769], ["Si", 0.25, 0.5, 0.1769], ["Si", 0.5, 0.25, 0.1769], ["Si", 0.75, 0.0, 0.1769], ["Si", 0.5, 0.75, 0.1769], ["Si", 0.75, 0.5, 0.1769], ["Si", 0.125, 0.125, 0.1326], ["Si", 0.375, 0.375, 0.1326], ["Si", 0.125, 0.625, 0.1326], ["Si", 0.375, 0.875, 0.1326], ["Si", 0.625, 0.125, 0.1326], ["Si", 0.875, 0.375, 0.1326], ["Si", 0.625, 0.625, 0.1326], ["Si", 0.875, 0.875, 0.1326], ["Si", 0.9998, 0.9996, 0.0862], ["Si", 0.2511, 0.2488, 0.0886], ["Si", 0.9986, 0.5004, 0.0866], ["Si", 0.2466, 0.7544, 0.0865], ["Si", 0.4971, 0.0013, 0.0879], ["Si", 0.7506, 0.2501, 0.0878], ["Si", 0.4955, 0.5029, 0.0907], ["Si", 0.7542, 0.7453, 0.089], ["Si", 0.1263, 0.3729, 0.0446], ["Si", 0.3707, 0.1229, 0.042], ["Si", 0.1243, 0.8749, 0.038], ["Si", 0.3764, 0.6286, 0.0456], ["Si", 0.6162, 0.3755, 0.0478], ["Si", 0.8736, 0.1277, 0.042], ["Si", 0.6236, 0.8694, 0.0484], ["Si", 0.8729, 0.6215, 0.0402], ["Si", 0.0236, 0.2319, 0.9991], ["Si", 0.2295, 0.0244, 0.9939], ["Si", 0.9688, 0.774, 0.9948], ["Si", 0.2679, 0.4874, 0.0036], ["Si", 0.4745, 0.2746, 0.0021], ["Si", 0.7573, 0.9771, 0.0041], ["Si", 0.5212, 0.7327, 0.0017], ["Si", 0.7125, 0.5161, 0.0025], ["O", 0.5541, 0.574, 0.5427], ["O", 0.5964, 0.575, 0.715], ["O", 0.6531, 0.4862, 0.7954], ["Ta", 0.0423, 0.8478, 0.7032], ["O", 0.2746, 0.4918, 0.8396], ["O", 0.933, 0.8604, 0.7613], ["O", 0.2289, 0.943, 0.5588], ["Ta", 0.5053, 0.5919, 0.6595], ["O", 0.2659, 0.3632, 0.9084], ["Ta", 0.842, 0.892, 0.5275], ["O", 0.8023, 0.497, 0.5677], ["O", 0.3235, 0.9411, 0.855], ["Ta", 0.9255, 0.9577, 0.8188], ["Ta", 0.6799, 0.6189, 0.5793], ["O", 0.9839, 0.7437, 0.9426], ["O", 0.0873, 0.899, 0.829], ["O", 0.8845, 0.5217, 0.9074], ["Ta", 0.4316, 0.3439, 0.9082], ["O", 0.1196, 0.9203, 0.6504], ["Ta", 0.0794, 0.0029, 0.5985], ["O", 0.1389, 0.1563, 0.578], ["O", 0.0272, 0.6875, 0.6896], ["O", 0.1475, 0.4707, 0.6733], ["Nb", 0.8317, 0.3402, 0.9182], ["O", 0.3258, 0.4418, 0.7469], ["Ta", 0.1313, 0.1948, 0.7436], ["O", 0.0516, 0.4243, 0.5668], ["O", 0.8605, 0.7096, 0.8395], ["O", 0.7664, 0.7619, 0.5623], ["O", 0.4717, 0.2961, 0.8532], ["O", 0.9111, 0.4816, 0.8143], ["O", 0.2187, 0.5554, 0.9594], ["O", 0.2914, 0.9796, 0.9477], ["Ta", 0.2928, 0.3894, 0.6624], ["O", 0.7076, 0.0353, 0.6392], ["O", 0.7821, 0.2898, 0.4913], ["O", 0.9926, 0.3423, 0.7315], ["O", 0.2461, 0.7287, 0.8045], ["O", 0.9365, 0.4942, 0.4855], ["O", 0.7393, 0.4237, 0.9625], ["O", 0.8579, 0.2765, 0.581], ["O", 0.855, 0.5785, 0.7383], ["O", 0.8485, 0.9586, 0.8777], ["O", 0.9641, 0.3055, 0.959], ["O", 0.7699, 0.1805, 0.921], ["O", 0.4685, 0.4071, 0.6859], ["O", 0.9663, 0.1142, 0.8035], ["Ta", 0.9091, 0.3663, 0.529], ["O", 0.7043, 0.3726, 0.873], ["O", 0.7908, 0.2713, 0.7935], ["O", 0.6283, 0.2541, 0.5988], ["O", 0.408, 0.7524, 0.5595], ["O", 0.7459, 0.0684, 0.7274], ["Nb", 0.3851, 0.9126, 0.5441], ["O", 0.7542, 0.9529, 0.7997], ["O", 0.6817, 0.7384, 0.7746], ["O", 0.1241, 0.128, 0.9825], ["O", 0.3067, 0.7241, 0.4869], ["O", 0.1235, 0.2952, 0.7947], ["O", 0.1193, 0.6223, 0.4521], ["O", 0.4453, 0.6084, 0.7787], ["Ta", 0.3917, 0.8825, 0.9092], ["Ta", 0.6402, 0.2887, 0.824], ["O", 0.2378, 0.2494, 0.7001], ["O", 0.9801, 0.8936, 0.5652], ["Ta", 0.9988, 0.5022, 0.7074], ["O", 0.7907, 0.2545, 0.6696], ["O", 0.034, 0.2644, 0.5113], ["O", 0.4153, 0.8717, 0.7726], ["O", 0.8683, 0.9057, 0.6873], ["Ta", 0.9537, 0.6595, 0.8894], ["O", 0.8686, 0.8831, 0.9922], ["O", 0.6204, 0.1236, 0.4607], ["O", 0.2658, 0.2715, 0.4984], ["O", 0.6118, 0.8582, 0.7102], ["O", 0.2764, 0.4858, 0.5446], ["O", 0.2205, 0.0711, 0.7721], ["O", 0.4161, 0.7096, 0.6947], ["O", 0.328, 0.7235, 0.8963], ["O", 0.1328, 0.1066, 0.4543], ["O", 0.6216, 0.6278, 0.9863], ["Ta", 0.5014, 0.4516, 0.7482], ["O", 0.6855, 0.9983, 0.9589], ["O", 0.6459, 0.4925, 0.6279], ["O", 0.6204, 0.63, 0.4511], ["O", 0.1096, 0.6128, 0.8764], ["O", 0.5864, 0.7073, 0.6227], ["Ta", 0.8538, 0.0949, 0.6796], ["O", 0.9517, 0.2969, 0.8713], ["Ta", 0.7864, 0.596, 0.7924], ["Ta", 0.5091, 0.7545, 0.745], ["O", 0.5089, 0.237, 0.9514], ["O", 0.2755, 0.3191, 0.6085], ["O", 0.4482, 0.5138, 0.9085], ["O", 0.43, 0.4986, 0.4755], ["O", 0.6498, 0.1307, 0.8498], ["O", 0.0104, 0.0985, 0.7115], ["Ta", 0.7022, 0.0314, 0.8974], ["O", 0.1051, 0.5537, 0.758], ["O", 0.1729, 0.86, 0.7401], ["O", 0.5408, 0.2965, 0.77], ["O", 0.9456, 0.9707, 0.4852], ["O", 0.9453, 0.0775, 0.6249], ["Ta", 0.248, 0.9071, 0.7992], ["O", 0.4834, 0.0141, 0.5807], ["O", 0.3744, 0.3853, 0.9892], ["O", 0.4638, 0.8038, 0.9609], ["O", 0.363, 0.5385, 0.632], ["O", 0.4473, 0.9637, 0.4883], ["O", 0.5514, 0.9341, 0.8923], ["Nb", 0.2542, 0.5666, 0.7868], ["Ta", 0.3834, 0.596, 0.5239], ["Ta", 0.7572, 0.8991, 0.7417], ["O", 0.7404, 0.0243, 0.5433], ["Ta", 0.271, 0.5582, 0.8993], ["O", 0.8955, 0.4672, 0.6554], ["Ta", 0.1768, 0.3162, 0.5528], ["Ta", 0.9534, 0.3122, 0.8121], ["O", 0.7791, 0.7975, 0.48], ["Ta", 0.6405, 0.0905, 0.5901], ["Ta", 0.7808, 0.3721, 0.6244]]}, "structure_after_r2scan": {"lattice_angstrom": [[10.88, 0.0, 0.0], [0.0, 10.88, 0.0], [0.0, 0.0, 30.759]], "sites_fractional": [["Si", 0.0242, 0.0184, 0.4404], ["Si", 0.228, 0.2268, 0.4473], ["Si", 0.0131, 0.5282, 0.4401], ["Si", 0.2379, 0.7142, 0.4408], ["Si", 0.5193, 0.0247, 0.4428], ["Si", 0.7305, 0.2262, 0.4458], ["Si", 0.524, 0.5302, 0.4331], ["Si", 0.7279, 0.7339, 0.4355], ["Si", 0.1219, 0.3722, 0.4025], ["Si", 0.3755, 0.1327, 0.4008], ["Si", 0.132, 0.8709, 0.4006], ["Si", 0.3751, 0.6251, 0.3913], ["Si", 0.63, 0.3705, 0.3998], ["Si", 0.876, 0.1264, 0.3997], ["Si", 0.6202, 0.8815, 0.3971], ["Si", 0.8752, 0.629, 0.3948], ["Si", 0.9991, 0.2523, 0.3547], ["Si", 0.2538, 0.0007, 0.3555], ["Si", 0.0039, 0.7542, 0.3533], ["Si", 0.2454, 0.4924, 0.3535], ["Si", 0.5004, 0.2521, 0.3544], ["Si", 0.7524, 0.0016, 0.3539], ["Si", 0.5002, 0.7559, 0.3516], ["Si", 0.7509, 0.4971, 0.3535], ["Si", 0.125, 0.125, 0.3095], ["Si", 0.375, 0.375, 0.3095], ["Si", 0.125, 0.625, 0.3095], ["Si", 0.375, 0.875, 0.3095], ["Si", 0.625, 0.125, 0.3095], ["Si", 0.875, 0.375, 0.3095], ["Si", 0.625, 0.625, 0.3095], ["Si", 0.875, 0.875, 0.3095], ["Si", 0.0, 0.0, 0.2653], ["Si", 0.25, 0.25, 0.2653], ["Si", 0.0, 0.5, 0.2653], ["Si", 0.25, 0.75, 0.2653], ["Si", 0.5, 0.0, 0.2653], ["Si", 0.75, 0.25, 0.2653], ["Si", 0.5, 0.5, 0.2653], ["Si", 0.75, 0.75, 0.2653], ["Si", 0.125, 0.375, 0.2211], ["Si", 0.375, 0.125, 0.2211], ["Si", 0.125, 0.875, 0.2211], ["Si", 0.375, 0.625, 0.2211], ["Si", 0.625, 0.375, 0.2211], ["Si", 0.875, 0.125, 0.2211], ["Si", 0.625, 0.875, 0.2211], ["Si", 0.875, 0.625, 0.2211], ["Si", 0.0, 0.25, 0.1769], ["Si", 0.25, 0.0, 0.1769], ["Si", 0.0, 0.75, 0.1769], ["Si", 0.25, 0.5, 0.1769], ["Si", 0.5, 0.25, 0.1769], ["Si", 0.75, 0.0, 0.1769], ["Si", 0.5, 0.75, 0.1769], ["Si", 0.75, 0.5, 0.1769], ["Si", 0.125, 0.125, 0.1326], ["Si", 0.375, 0.375, 0.1326], ["Si", 0.125, 0.625, 0.1326], ["Si", 0.375, 0.875, 0.1326], ["Si", 0.625, 0.125, 0.1326], ["Si", 0.875, 0.375, 0.1326], ["Si", 0.625, 0.625, 0.1326], ["Si", 0.875, 0.875, 0.1326], ["Si", 0.0007, 0.998, 0.0867], ["Si", 0.2526, 0.2478, 0.0888], ["Si", 0.9995, 0.4999, 0.087], ["Si", 0.2472, 0.7538, 0.0869], ["Si", 0.4976, 0.0007, 0.0882], ["Si", 0.7511, 0.2499, 0.0885], ["Si", 0.4963, 0.502, 0.0908], ["Si", 0.7544, 0.7448, 0.0893], ["Si", 0.1281, 0.3727, 0.0451], ["Si", 0.3721, 0.1217, 0.0417], ["Si", 0.1249, 0.8737, 0.0383], ["Si", 0.3769, 0.6287, 0.0459], ["Si", 0.6177, 0.3741, 0.048], ["Si", 0.8739, 0.1265, 0.0432], ["Si", 0.6238, 0.8691, 0.0487], ["Si", 0.8733, 0.6205, 0.0405], ["Si", 0.0252, 0.2294, 0.0018], ["Si", 0.2285, 0.0238, 0.9948], ["Si", 0.9679, 0.7741, 0.9966], ["Si", 0.2709, 0.4857, 0.0044], ["Si", 0.4762, 0.2743, 0.0025], ["Si", 0.759, 0.9771, 0.0055], ["Si", 0.5223, 0.7319, 0.0026], ["Si", 0.7127, 0.5163, 0.0034], ["O", 0.5647, 0.5718, 0.5425], ["O", 0.6082, 0.5706, 0.7147], ["O", 0.6656, 0.4827, 0.795], ["Ta", 0.0526, 0.8483, 0.7017], ["O", 0.2745, 0.4939, 0.84], ["O", 0.9416, 0.8576, 0.7603], ["O", 0.2404, 0.9383, 0.5594], ["Ta", 0.5199, 0.59, 0.6588], ["O", 0.2763, 0.3631, 0.9081], ["Ta", 0.8521, 0.8911, 0.5259], ["O", 0.811, 0.491, 0.5664], ["O", 0.3276, 0.9388, 0.8544], ["Ta", 0.9272, 0.9428, 0.8214], ["Ta", 0.6914, 0.6174, 0.5782], ["O", 0.9857, 0.7392, 0.9447], ["O", 0.095, 0.895, 0.8271], ["O", 0.8837, 0.5215, 0.9073], ["Ta", 0.4422, 0.3466, 0.9079], ["O", 0.1305, 0.9182, 0.6491], ["Ta", 0.0912, 0.9994, 0.5966], ["O", 0.1454, 0.1537, 0.5753], ["O", 0.0396, 0.6874, 0.6874], ["O", 0.1688, 0.4759, 0.669], ["Nb", 0.836, 0.3396, 0.9205], ["O", 0.3411, 0.4276, 0.7529], ["Ta", 0.1445, 0.196, 0.7383], ["O", 0.06, 0.4195, 0.5644], ["O", 0.874, 0.7075, 0.8372], ["O", 0.7793, 0.7573, 0.5605], ["O", 0.4801, 0.3015, 0.8521], ["O", 0.9195, 0.4716, 0.8142], ["O", 0.2215, 0.5529, 0.9599], ["O", 0.2898, 0.9783, 0.9481], ["Ta", 0.308, 0.3874, 0.657], ["O", 0.7189, 0.0363, 0.6381], ["O", 0.788, 0.2859, 0.4899], ["O", 0.0228, 0.3382, 0.7207], ["O", 0.2554, 0.7275, 0.8035], ["O", 0.94, 0.4955, 0.4847], ["O", 0.7385, 0.4247, 0.9626], ["O", 0.8697, 0.2714, 0.579], ["O", 0.8727, 0.5679, 0.737], ["O", 0.8458, 0.9398, 0.8798], ["O", 0.9622, 0.3059, 0.9627], ["O", 0.7802, 0.176, 0.9204], ["O", 0.4742, 0.4082, 0.686], ["O", 0.9616, 0.1044, 0.8151], ["Ta", 0.9162, 0.3629, 0.5259], ["O", 0.7101, 0.3664, 0.8739], ["O", 0.8015, 0.2655, 0.7948], ["O", 0.6406, 0.2541, 0.5981], ["O", 0.4247, 0.7522, 0.5589], ["O", 0.7582, 0.0669, 0.7261], ["Nb", 0.3963, 0.9101, 0.5424], ["O", 0.7604, 0.9482, 0.7984], ["O", 0.6937, 0.7311, 0.7725], ["O", 0.124, 0.1276, 0.9827], ["O", 0.3134, 0.7256, 0.4878], ["O", 0.119, 0.2841, 0.7921], ["O", 0.1242, 0.6228, 0.4538], ["O", 0.4552, 0.606, 0.7783], ["Ta", 0.392, 0.8819, 0.9103], ["Ta", 0.6486, 0.2826, 0.8245], ["O", 0.2558, 0.2488, 0.6958], ["O", 0.9899, 0.8915, 0.5644], ["Ta", 0.0156, 0.5023, 0.7026], ["O", 0.8053, 0.2545, 0.6681], ["O", 0.0426, 0.2641, 0.5077], ["O", 0.4254, 0.8678, 0.7721], ["O", 0.8784, 0.9034, 0.6858], ["Ta", 0.9562, 0.659, 0.8907], ["O", 0.8695, 0.8847, 0.9914], ["O", 0.6252, 0.1229, 0.4599], ["O", 0.2745, 0.2721, 0.4956], ["O", 0.6206, 0.857, 0.7097], ["O", 0.2832, 0.4843, 0.5433], ["O", 0.2281, 0.0702, 0.7699], ["O", 0.4275, 0.7042, 0.6942], ["O", 0.3303, 0.7229, 0.8967], ["O", 0.1407, 0.105, 0.4538], ["O", 0.6219, 0.6272, 0.9864], ["Ta", 0.5132, 0.4465, 0.7487], ["O", 0.6844, 0.0012, 0.9607], ["O", 0.6595, 0.4904, 0.6277], ["O", 0.6253, 0.6313, 0.4511], ["O", 0.1113, 0.6091, 0.8796], ["O", 0.603, 0.7058, 0.6229], ["Ta", 0.864, 0.0939, 0.6775], ["O", 0.9678, 0.3003, 0.8765], ["Ta", 0.8023, 0.5893, 0.7909], ["Ta", 0.5207, 0.751, 0.7448], ["O", 0.5146, 0.2384, 0.9519], ["O", 0.291, 0.3123, 0.6041], ["O", 0.4542, 0.517, 0.9084], ["O", 0.4372, 0.4994, 0.4755], ["O", 0.656, 0.1262, 0.8505], ["O", 0.0223, 0.0926, 0.7114], ["Ta", 0.7059, 0.0268, 0.8992], ["O", 0.1202, 0.5485, 0.7551], ["O", 0.1814, 0.8579, 0.7392], ["O", 0.5575, 0.2912, 0.7689], ["O", 0.9559, 0.9711, 0.4846], ["O", 0.9578, 0.0762, 0.6243], ["Ta", 0.2561, 0.9066, 0.7983], ["O", 0.4954, 0.0127, 0.5785], ["O", 0.3783, 0.3861, 0.9891], ["O", 0.4648, 0.8033, 0.9615], ["O", 0.3841, 0.5342, 0.6275], ["O", 0.4549, 0.9619, 0.4866], ["O", 0.5511, 0.9368, 0.8939], ["Nb", 0.2647, 0.5642, 0.7862], ["Ta", 0.392, 0.5947, 0.5238], ["Ta", 0.7678, 0.8976, 0.74], ["O", 0.7511, 0.0223, 0.5427], ["Ta", 0.2755, 0.5564, 0.9003], ["O", 0.9096, 0.4668, 0.6524], ["Ta", 0.1857, 0.3138, 0.5497], ["Ta", 0.9607, 0.2995, 0.8175], ["O", 0.7836, 0.8008, 0.4786], ["Ta", 0.6509, 0.0902, 0.5886], ["Ta", 0.7935, 0.37, 0.6214]]}, "definitions": "The barrier for holes is the channel's valence edge less the insulator's, and that for electrons is the insulator's conduction edge less the channel's. By our own rule, the glass's valence edge passes over one filled level for every 20 anions, which in oxides usually puts it 0.2 to 0.7 eV under the highest, and with nitrogen can put it further. Its conduction edge passes over up to as many empty levels that are spread over fewer than ten atoms.", "run_times": ["r²SCAN and HSE06 on the channel's crystal in our DFT code (8 atoms): 26 s on 16 vCPUs (Intel Xeon).", "melt, quench and vibrations of the glass with PET-MAD, 6 runs (98 atoms): 965 to 2,458 s each on 4 vCPUs (AMD EPYC, Intel Xeon).", "r²SCAN relaxation of the glass in our DFT code, 6 runs (98 atoms): 195 to 579 s each on 16 vCPUs (AMD EPYC, Intel Xeon).", "levels of the glass in our DFT code, once with HSE06 and twice with dielectric-dependent PBE0, 6 runs (98 atoms): 255 to 442 s each on 16 vCPUs (AMD EPYC, Intel Xeon).", "melt and quench of the insulator on the channel with PET-MAD, 10 runs (209 atoms): 498 to 1,234 s each on 16 vCPUs (AMD EPYC, Intel Xeon).", "r²SCAN relaxation of the stack in our DFT code, 10 runs (209 atoms): 103 to 604 s each on 16 vCPUs (AMD EPYC, Intel Xeon)."]}